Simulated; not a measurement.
{"formula": "Ag2HgSiS4", "space_group": "I-42m", "property": "surface energy and band edges", "of": {"face": "(0 0 1)", "termination": "half a plane of Ag, with 2 S at 1.59 Å beneath it as cut"}, "method": {"name": "r²SCAN on a slab, with HSE06 for the band edges that are marked so", "program": "dft", "known_error": "In our tests on ten faces, ionisation energies were on average 0.4 eV off in HSE06 and 0.8 in r²SCAN, and up to 1.1 and 1.7 too low (MgO), and seven faces' affinities 0.3 and 0.4 eV off on average, and up to 0.9 and 1.2; the surface energy is untested."}, "notes": ["The cut leaves half of one plane on each side, and a face that ends in a whole plane can have very different values.", "The cut breaks 12.9 Ag–S (2.54 Å) bonds per nm², for the two new faces together.", "The slab is bare and stoichiometric. A learned potential (PET-OMat) chose its cut and starting positions, from which r²SCAN relaxed it, with its middle held. A reconstruction may have been missed.", "The values leave out spin–orbit coupling.", "The remaining notes are on the crystal's structure and ground state.", "r²SCAN puts Cu's and Ag's filled d levels too high, so such a compound's gap is typically 0.6 to 1.1 eV too narrow, and can close."], "caution": "Some of these results are doubtful; see the notes after them.", "values": {"surface_energy_J_per_m2": 0.31, "ionisation_energy_eV": 5.19, "electron_affinity_eV": 4.38, "ionisation_energy_hse06_eV": 5.62, "electron_affinity_hse06_eV": 4.09, "gap_at_face_eV": 0.81, "tensile_surface_stress_averaged_over_directions_N_per_m": -0.1, "outer_atoms_move_out_from_slab_middle_A": {"Ag": -1.14}}, "structure": {"cell": {"a": 5.567, "c": 11.573}, "sites": [["Ag", "4d", 0, 0.5, 0.25], ["Hg", "2a", 0, 0, 0], ["Si", "2b", 0, 0, 0.5], ["S", "8i", 0.2155, 0.2155, 0.3873]], "relaxed_in": "r²SCAN", "starting_structure": "a calculated one, made by putting other elements into a structure from the Materials Project or the Crystallography Open Database and relaxing it with the learned potential PET-OMat", "slab": {"atoms": 32, "thickness_A": 23.1, "surface_cell": {"a": 5.57, "b": 5.57, "gamma": 90.0}}}, "ground_state": {"method": "r²SCAN", "program": "dft", "energy_above_hull_meV_per_atom": 10, "magnetic_order": "none"}, "notes_on_the_results": {"notes": ["Relaxing moves Ag atoms by up to 1.1 Å, so the values are of a face that has rearranged, and may no longer end as it was cut.", "The remaining notes are on the crystal's structure and ground state.", "The crystal lies 10 meV per atom above another structure of this formula, one built by analogy with a form of Cu₂HgSiS₄, in space group Pmn2_1."]}, "run_times": {"this_property": ["The learned potential PET-OMat, first guess at the structure, which DFT may not use (8 atoms): 8 s on 4 vCPUs (AMD EPYC).", "The learned potential PET-OMat, screening and relaxations of candidate slabs, 3 runs (at most 128 atoms): from 38 s (1 face) to 5.8 min (13 faces) on 16 vCPUs, summing to 8.1 min.", "r²SCAN relaxation in a fixed cell, 7 runs (cell with vacuum): from 15 s (24 atoms, 16 k-points, 5 steps) to 2.0 min (64 atoms, 12 k-points, 6 steps) on 16 vCPUs (AMD EPYC), summing to 7.2 min.", "r²SCAN single point, 12 runs: from 15 s (24 atoms, 36 k-points, cell with vacuum) to 3.3 min (64 atoms, 48 k-points, cell with vacuum) on 16 vCPUs (AMD EPYC), summing to 11 min.", "r²SCAN single point, 5 runs: from 8 s (8 atoms, 6×6×6 k-mesh) to 37 s (24 atoms, 9 k-points, cell with vacuum) on 4 vCPUs (AMD EPYC), summing to 1.8 min.", "r²SCAN single point with band energies, 3 runs (cell with vacuum): from 31 s (32 atoms, 36 k-points, bands at 28 k-points) to 2.1 min (64 atoms, 15 k-points, bands at 17 k-points) on 16 vCPUs (AMD EPYC), summing to 4.0 min.", "r²SCAN single point with band energies, 2 runs (8 atoms, bands at 1 k-point): 5 s (75 k-points) and 7 s (147 k-points) on 4 vCPUs (AMD EPYC).", "HSE06 single point with band energies (8 atoms, 75 k-points, bands at 3 k-points): 24 s on 16 vCPUs (AMD EPYC).", "HSE06 single point, 3 runs (cell with vacuum): from 2.5 min (24 atoms, 9 k-points) to 25 min (48 atoms, 6 k-points) on 16 vCPUs (AMD EPYC), summing to 32 min.", "Together these used 17 vCPU-hours.", "These runs were for 4 cuts of its faces together."]}}